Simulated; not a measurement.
{"formula": "C12H14CoLiN10O2", "space_group": "C2/c", "property": "Bader charges", "method": {"name": "r²SCAN+rVV10, with Bader's analysis of the density", "program": "our DFT code", "known_error": "In our tests on over 100 crystals, our DFT code's and VASP's mean charges of an element differed by 0.01 e in the median, and by about 0.3 e at most, in perchlorates, where our DFT code's match a calculation with all the electrons."}, "notes": ["Sites are numbered by element in the order of the structure's list, and are given only where an element's atoms differ by 0.05 e or more.", "A Bader charge is not an oxidation state: in a salt it's usually smaller, and in an alloy it also counts how the atoms share the space.", "Our own script averages the atoms' charges, and gives any maximum of the density on a bond between two like atoms of a non-metal or metalloid to those atoms.", "The remaining notes are on the crystal's structure and ground state.", "The gap in r²SCAN+rVV10 is typically 20 to 30% too narrow, by our tests."], "structure": {"cell": {"a": 15.427, "b": 7.603, "c": 16.709, "beta": 113.52}, "sites": [["Li", "4e", 0, 0.3596, 0.25], ["Co", "4a", 0, 0, 0], ["C", "8f", 0.0094, 0.1479, 0.0924], ["C", "8f", 0.0194, 0.1871, 0.9366], ["C", "8f", 0.1308, 0.033, 0.5493], ["C", "8f", 0.1555, 0.4731, 0.5825], ["C", "8f", 0.189, 0.0348, 0.3482], ["C", "8f", 0.2273, 0.0534, 0.2881], ["O", "8f", 0.106, 0.4777, 0.7948], ["N", "8f", 0.0136, 0.2326, 0.1517], ["N", "8f", 0.0342, 0.3004, 0.8972], ["N", "8f", 0.1763, 0.4521, 0.6671], ["N", "8f", 0.2126, 0.048, 0.5777], ["N", "8f", 0.2365, 0.4824, 0.5722], ["H", "8f", 0.0813, 0.4004, 0.8283], ["H", "8f", 0.0861, 0.4817, 0.5311], ["H", "8f", 0.1167, 0.0334, 0.3416], ["H", "8f", 0.1294, 0.4443, 0.6968], ["H", "8f", 0.1671, 0.4829, 0.3382], ["H", "8f", 0.1948, 0.0694, 0.2185], ["H", "8f", 0.2431, 0.4884, 0.5136]], "relaxed_in": "r²SCAN+rVV10", "starting_structure": "a measured one from the Crystallography Open Database"}, "values": {"mean_charges_e": {"Li": 0.9, "Co": 1.01, "C": 0.77, "O": -1.3, "N": -1.43, "H": 0.41}, "charges_of_unlike_sites_e": {"C1": 0.88, "C2": 0.88, "C3": 0.89, "C4": 1.14, "C5": 0.42, "C6": 0.42, "N1": -1.5, "N2": -1.46, "N3": -1.35, "N4": -1.48, "N5": -1.34, "H1": 0.64, "H2": 0.18, "H3": 0.16, "H4": 0.56, "H5": 0.63, "H6": 0.16, "H7": 0.53}, "mean_basin_volumes_Å3": {"Li": 3.1, "Co": 7.7, "C": 10.7, "O": 19.6, "N": 19.4, "H": 3.7}}, "ground_state": {"method": "r²SCAN+rVV10", "program": "our DFT code", "energy_above_hull_meV_per_atom": 202, "magnetic_order": "none"}, "notes_on_the_results": {"notes": ["The basins leave out 6% of the cell, where the density is under 0.001 electrons per bohr³."]}, "run_times": {"this_property": ["Our DFT code, r²SCAN+rVV10 single point with Bader charges (80 atoms, 50 k-points): 62 s on 16 vCPUs (AMD EPYC)."]}}